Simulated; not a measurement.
{"formula": "PbTi2O6", "space_group": "C2/m", "property": "point defect", "of": {"defect": "Cl on O's site", "site": ["O", "4i", 0.3484, 0, 0.8946]}, "method": {"name": "HSE06 supercell at one k-point, with the atoms held where r²SCAN left them after a search in PBEsol, and corrected for its size", "program": "VASP 6.6.1, with our DFT code for the band gap and the permittivities, and pydefect 0.10.1 for the correction"}, "notes": ["Charges from +1 to −1 were calculated, in a supercell of 72 atoms whose images lie 9.8 Å apart. There, at one mean-value k-point, away from Γ, VASP relaxed twelve defect structures with PBEsol, and then, with r²SCAN, the best at each charge that the defect held. A relaxation stops, often at its first step in the second functional, once it is predicted to gain under 4 meV more in the first or 8 meV in the second, and that gain is counted. One that runs out of steps may have up to 50 meV left. The size correction (after Kumagai and Oba) uses a static permittivity of 19 to 50 by axis. Of three sites it is on the one that is lowest at a charge of +1, by 1.31 and 2.19 eV in PBEsol. Its other charges were started only there, and on another site its levels may differ.", "Only the nearest neighbours are listed, so longer bonds may be left out.", "A shallow level's depth isn't the hybrid's own, since the model takes its mass and permittivity from the study in r²SCAN.", "The remaining notes are on the crystal's structure and ground state.", "The gap in r²SCAN is typically 20 to 30% too narrow, by our tests."], "caution": "Some of these results are doubtful; see the notes after them.", "structure": {"cell": {"a": 9.827, "b": 3.657, "c": 6.711, "beta": 115.84}, "sites": [["Pb", "2a", 0, 0, 0], ["Ti", "4i", 0.177, 0, 0.6155], ["O", "4i", 0.0156, 0, 0.6932], ["O", "4i", 0.2899, 0, 0.4145], ["O", "4i", 0.3484, 0, 0.8946]], "relaxed_in": "r²SCAN", "starting_structure": "a calculated one, made by putting other elements into a structure from the Materials Project or the Crystallography Open Database and relaxing it with the learned potential PET-OMat"}, "values": {"host_band_gap_eV": 2.22, "stable_charges": [1, 0], "transition_levels": [{"charges": "+1/0", "above_valence_band_eV": 2.22, "below_conduction_band_eV": 0.0, "kind": "shallow donor"}]}, "ground_state": {"method": "r²SCAN", "program": "our DFT code", "energy_above_hull_meV_per_atom": 17, "magnetic_order": "none"}, "notes_on_the_results": {"notes": ["VASP then ran HSE06 on two of the defect's structures and on the perfect cell, with the atoms held. Those are the states that were stable in r²SCAN or might become so, and the hybrid hasn't tested any other charge. The valence-band top is the perfect cell's highest level, moved by r²SCAN's step from its k-point to the true top, and the gap of 2.2 eV is HSE06's by our DFT code. These values leave out spin–orbit coupling, which widens the ground state's gap by 0.02 eV.", "As the Fermi level rises through the gap, the defect's charge goes from +1 to 0. (+1/0) is shallow: no deeper state of its electron was found, and a hydrogen-like model with a calculated band mass of 0.67 free-electron masses binds it by under 0.01 eV. No negative state was found to be stable in the gap.", "Counting from the valence-band top, the study from r²SCAN's energies, in the same gap, has (+1/0) shallow, under 0.01 eV from the conduction-band bottom by a hydrogen-like model.", "At a charge of +1, it has 1 Ti at 2.42 Å, 2 Pb at 2.70 Å and 5 O at 2.87 to 2.95 Å, where O had 1 Ti at 1.90 Å, 2 Pb at 2.27 Å and 5 O at 2.65 to 3.09 Å, and lies 0.5 Å off the site.", "In HSE06 some of the charge is in a band at a charge of 0, so that state is left out.", "At a charge of −1 the extra electrons spread widely from each of the search's usual starting structures that settled in PBEsol, whose conduction band lies too low. So four distorted starting structures were relaxed again at a k-point where that band lies 0.61 eV higher. None gave a settled structure with those electrons localised in the gap. A DX centre isn't ruled out.", "These further numbers aren't settled. A state at a charge of 0 isn't counted, since some of the charge is in a band. If it is counted, then by HSE06's own states, at +1 and 0, (+1/0) lies 0.11 eV inside the conduction band. The energy of so spread an electron depends on the cell. At its one k-point, the perfect crystal's lowest empty level lies 0.29 eV above the conduction-band bottom, and the electron gains up to 0.15 eV by exchange with itself."], "on_the_method": {"known_error": "Twenty donors' levels were 0.13 eV from measured ones on average, but the eight deeper than 0.1 eV were 0.3 off and the worst 1.2."}}, "run_times": {"this_property": ["Our DFT code, r²SCAN single point (9 atoms, 100 k-points): 9 s on 4 vCPUs (Intel Xeon Platinum 8488C).", "Our DFT code, HSE06 single point with band energies (9 atoms, 144 k-points, bands at 1 k-point): 53 s on 16 vCPUs (AMD EPYC).", "Our DFT code, r²SCAN single point with band energies (9 atoms, 225 k-points, bands at 4 k-points): 12 s on 4 vCPUs (AMD EPYC).", "Our DFT code, r²SCAN DFPT Γ-point phonons, permittivity and Born charges with their ground state (9 atoms, 144 k-points, further k-points of its own for the field's response): 31 s on 16 vCPUs (AMD EPYC).", "pydefect, finite-size charge corrections, 12 runs: 2 s each on 4 vCPUs (Intel Xeon), summing to 24 s.", "Its runs, timed or not, include those on the perfect crystal, and the semilocal search for the defect's structures."]}}